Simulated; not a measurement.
{"title": "Diffusion of La through CoSi₂, by Si vacancies", "series": ["Guests in CoSi₂, on the Si site", "La in silicides, on a non-metal's site"], "method": "Plane-wave PAW DFT in our DFT code, in a neutral periodic cell of the ideal crystal, of fixed size, at 0 K, with no zero-point energy or spin–orbit coupling. The learned potential PET-OMat-S 1.0 proposed starting structures, and gives none of the values. r²SCAN relaxed them with quicker settings: a 2×2×2 k-mesh, a smearing of 0.2 eV, coarser grids, larger cores for a host's late metals, and plane waves that fade out around 390 eV. r²SCAN's energies are single points at those structures, on a 5×5×5 mesh (interpolated from a coarser one) with that cutoff at 510 eV and a search for lower electronic and magnetic states, and are extrapolated from a smearing of 0.1 eV to none. PBEsol, RPBE and optB86b-vdW gave single points on the coarse mesh, with spin only where r²SCAN has moments and with those structures stretched to each one's own lattice, and take r²SCAN's correction for the mesh.", "search": "The potential found 26 forms and tried 134 paths between them. r²SCAN then made 21 relaxations, screened the saddles that could matter by single points, and made 12 climbing-image elastic bands, from bent starts. No saddle's vibrations were calculated. The search allows one vacancy, within 4.8 Å of the guest, and at most one host atom on a wrong site, so it leaves out clusters of vacancies. This is diffusion through the perfect lattice, while in a real film grain boundaries are often much faster.", "definitions": "The migration barrier is the highest saddle of the lowest path found on which the guest can travel without end, over the defect's lowest form. The pair has to travel as a whole, so the vacancy must also get round the guest, or leave it and come back. A binding energy is positive where the two attract. The activation energies are the highest saddle over the lone guest on its site, with and without the cost of making the vacancy, and hold at low temperature while few guests are paired. But where a vacancy costs less than the binding energy, most guests on these sites are paired in equilibrium, so the one with equilibrium vacancies counts from the pair, and equals the migration barrier. Clusters aren't allowed for. A guest that prefers another sort of site has to pay that difference too. A removed host atom goes to a reservoir at either of two limits. Each is where the host meets that pure element (hexagonal close-packed Co; diamond-cubic Si) or, if that comes first, where the other element's vacancies cost nothing. Each method has its own limits, which are named as in r²SCAN. These are outer bounds, which ignore antisites, the host's other compounds and any that the guest would form. A relaxation volume is by how much the defect would swell a free crystal, and directions are on the conventional cell's three axes.", "known_errors": "Against measurements, the main method's activation energies with equilibrium vacancies, taken at a pure element's chemical potential or midway between the two and not at these records' narrower limits, were 51% off on average (2.25 eV, and at worst 101% too high, for Mo in MoSi₂) for 10 cases in TiC, ZrC, NbC, NiAl, MoSi₂, TiSi₂, CoSi₂ and TiN, and 9 were too high. That misses our mark for the values. The other functionals erred alike. The cell's size and the search's limits explain a part. The rest, which wasn't tested, is probably that real samples are off stoichiometry, and diffuse by clusters of defects or along boundaries. So diffusion in a real film may be many decades faster. The barrier wasn't checked apart from the other terms. In tests, a final mesh 1.6 times as dense moved 9 barriers by 0.01 eV on average (0.4% of their size, and 0.03 eV at most), and 21 vacancies' formation energies by 0.03 eV on average (1.4% of their size, and 0.13 eV at most). Cells of twice the size moved 14 barriers by 0.09 eV on average (3.0% of their size, and 0.39 eV at most), and 12 vacancies' formation energies by 0.07 eV on average (2.3% of their size, and 0.29 eV at most). VASP in our DFT code's place moved 7 barriers by 0.01 eV on average (0.3% of their size, and 0.02 eV at most), and 4 vacancies' formation energies by 0.01 eV on average (0.3% of their size, and 0.02 eV at most). The search can miss a lower path or form. Of 53 routes that a test searched again, twice as hard and with other potentials, 4 ended with a saddle or a resting form over 0.1 eV lower, and 2 with one that much higher, by up to 23% of the barrier. Binding energies are less sure in proportion. The denser mesh moved 7 of them by 0.03 eV on average (9% of their size, and 0.06 eV at most), and the larger cells moved 10 by 0.04 eV (10%, and 0.14 eV at most).", "doubts": ["Some of these results are doubtful; see the notes after them."], "host": {"name": "CoSi₂", "structure": "fluorite", "space_group": "Fm-3m (225)", "r²SCAN lattice constants, Å": [5.316, 5.316, 5.316], "r²SCAN bulk modulus, GPa": 197, "supercell": "192 sites, at least 15.04 Å from their images", "formation energy, eV per atom": {"r²SCAN": -0.41, "PBEsol": -0.58, "RPBE": -0.41, "optB86b-vdW": -0.45}, "r²SCAN mean Bader charges, e": {"Co": -1.16, "Si": 0.58}, "r²SCAN chemical potentials, in eV from the pure elements'": {"Co-rich": {"Co": 0.0, "Si": -0.62}, "Si-rich": {"Co": -1.23, "Si": 0.0}}}, "values": {"migration barrier, eV": {"r²SCAN": 3.96, "PBEsol": 3.76, "RPBE": 3.35, "optB86b-vdW": 3.5}, "vacancy's formation energy, eV": {"against pure Si": {"r²SCAN": 2.34, "PBEsol": 2.58, "RPBE": 2.0, "optB86b-vdW": 2.21}, "Co-rich": {"r²SCAN": 1.73, "PBEsol": 1.71, "RPBE": 1.38, "optB86b-vdW": 1.54}, "Si-rich": {"r²SCAN": 2.34, "PBEsol": 2.58, "RPBE": 2.0, "optB86b-vdW": 2.21}}, "activation energy with equilibrium vacancies, eV": {"Co-rich": {"r²SCAN": 3.96, "PBEsol": 3.76, "RPBE": 3.35, "optB86b-vdW": 3.5}, "Si-rich": {"r²SCAN": 3.96, "PBEsol": 3.76, "RPBE": 3.35, "optB86b-vdW": 3.5}}, "binding energy of the lowest pair, eV": {"r²SCAN": 4.35, "PBEsol": 4.15, "RPBE": 3.8, "optB86b-vdW": 3.85}, "activation energy at a fixed concentration of vacancies, eV": {"r²SCAN": -0.39, "PBEsol": -0.39, "RPBE": -0.45, "optB86b-vdW": -0.35}, "directions": "That barrier is for travel in all three dimensions.", "agreement": "r²SCAN, PBEsol, RPBE and optB86b-vdW put the migration barrier from 3.35 to 3.96 eV, a spread of 15% of r²SCAN's value."}, "rates": {"about": "Each is log₁₀ of a rate in s⁻¹, as ν exp(−E/kT) with that functional's energy. ν is 4.6 THz, the frequency in a sine-shaped well of the limiting hop's r²SCAN height, length and mass. That leaves out the entropy and the number of equivalent hops, which can add two or more decades, and an error of 0.1 eV is 0.75 decades at 400 °C.", "one pair's passages over the highest saddle": {"100 °C": {"r²SCAN": -40.8, "PBEsol": -38.1, "RPBE": -32.6, "optB86b-vdW": -34.6}, "400 °C": {"r²SCAN": -17.0, "PBEsol": -15.5, "RPBE": -12.5, "optB86b-vdW": -13.5}, "800 °C": {"r²SCAN": -5.9, "PBEsol": -5.0, "RPBE": -3.1, "optB86b-vdW": -3.8}}}, "the lowest form, in r²SCAN": {"form": "The guest lies off the sites, 1.26 Å from the nearest. Empty or shared sites: Si (1.3 Å from the guest), Si (1.4 Å from the guest), Co (1.9 Å from the guest), Co (1.9 Å from the guest). An atom of Co (3.3 Å from the guest) lies off the sites, 2.3 Å from an atom of Si. An atom of Co (3.3 Å from the guest) lies off the sites, 2.3 Å from an atom of Si.", "guest's nearest atoms' distances, Å": {"Si": [3.05, 3.05, 3.06, 3.06, 3.11, 3.11, 3.11, 3.11, 3.86, 3.87, 3.87], "Co": [3.15, 3.15, 3.24, 3.25, 3.28, 3.28]}, "guest's Bader charge, e": 1.49, "guest's Bader volume, Å³": 20.2, "guest's moment, μB": 0.0, "relaxation volume, Å³": 5.0, "atoms around the guest (x y z from it, Å)": "Si 1.32 -2.75 -0.02; Si 1.32 -0.02 -2.75; Si 1.33 0.02 2.75; Si 1.33 2.75 0.02; Si -1.44 0.08 2.76; Si -1.44 2.76 0.08; Si -1.44 -2.76 -0.09; Si -1.44 -0.09 -2.76; Co 2.53 -1.33 -1.33; Co 2.53 1.33 1.33; Co -2.69 1.27 1.28; Co -2.69 -1.28 -1.28; Co -2.65 1.36 -1.37; Co -2.65 -1.37 1.36"}, "the highest saddle, in r²SCAN": {"on a hop in which": "an atom of Si moves 2.69 Å", "guest's nearest atoms' distances, Å": {"Co": [2.68, 2.72, 2.83], "Si": [2.78, 2.78, 2.86, 3.0, 3.08, 3.19, 3.21, 3.23, 3.29]}, "guest's Bader charge, e": 1.27, "guest's Bader volume, Å³": 19.4, "guest's moment, μB": 0.0, "relaxation volume, Å³": 13.8, "atoms around the guest (x y z from it, Å)": "Co -1.67 -1.88 -0.93; Co -1.68 0.96 1.91; Si -0.57 2.58 0.85; Si -0.58 -0.85 -2.58; Co 1.15 -1.80 1.86; Si 2.69 -0.59 0.76; Si 2.51 0.50 -1.57; Si -2.99 -0.50 0.53; Si -0.26 -3.13 0.51; Si -0.27 -0.47 3.17; Si -0.34 2.31 -2.23; Si 2.46 2.11 0.56"}, "path": {"about": "Energies here are r²SCAN's with the quicker settings, over form A, which is the lowest with the final ones. These hops can be repeated without end, and each round advances the guest by 1.88 Å along [1 0 -1] on average.", "forms": {"A": {"energy, eV": 0.0, "form": "The guest lies off the sites, 1.26 Å from the nearest. Empty or shared sites: Si (1.3 Å from the guest), Si (1.4 Å from the guest), Co (1.9 Å from the guest), Co (1.9 Å from the guest). An atom of Co (3.3 Å from the guest) lies off the sites, 2.3 Å from an atom of Si. An atom of Co (3.3 Å from the guest) lies off the sites, 2.3 Å from an atom of Si."}, "B": {"energy, eV": 0.74, "form": "The guest lies off the sites, 1.27 Å from the nearest. Empty or shared sites: Si (1.3 Å from the guest), Si (1.4 Å from the guest), Co (1.6 Å from the guest). An atom of Co (3.2 Å from the guest) lies off the sites, 2.29 Å from an atom of Si."}, "C": {"energy, eV": 1.72, "form": "The guest lies off the sites, 1.33 Å from the nearest. Empty sites: Si (1.3 Å from the guest), Si (1.3 Å from the guest)."}, "D": {"energy, eV": 1.17, "form": "The guest lies off the sites, 1.37 Å from the nearest. Empty or shared sites: Si (1.4 Å from the guest), Si (1.4 Å from the guest), Co (1.6 Å from the guest). An atom of Co (3.7 Å from the guest) lies off the sites, 2.31 Å from an atom of Si."}, "E": {"energy, eV": 3.04, "form": "The guest lies off the sites, 1.0 Å from the nearest. Empty or shared sites: Si (1.0 Å from the guest), Co (1.3 Å from the guest), Si (3.0 Å from the guest). An atom of Co (3.5 Å from the guest) lies off the sites, 2.32 Å from an atom of Si."}, "F": {"energy, eV": 3.38, "form": "The guest lies off the sites, 0.9 Å from the nearest. Empty or shared sites: Si (0.9 Å from the guest), Co (1.4 Å from the guest), Si (3.7 Å from the guest). An atom of Co (3.5 Å from the guest) lies off the sites, 2.31 Å from an atom of Si."}}, "hops": [{"from": "A", "to": "B", "in which": "an atom of Co moves 2.57 Å", "top, eV": 1.74}, {"from": "B", "to": "C", "in which": "an atom of Co moves 2.63 Å", "top, eV": 2.83}, {"from": "C", "to": "D", "in which": "an atom of Co moves 2.13 Å", "top, eV": 2.24}, {"from": "D", "to": "E", "in which": "an atom of Si moves 3.17 Å", "top, eV": 3.88}, {"from": "E", "to": "F", "in which": "an atom of Si moves 2.69 Å", "top, eV": 3.93}, {"from": "F", "to": "E", "in which": "an atom of Si moves 2.69 Å", "top, eV": 3.93}, {"from": "E", "to": "D", "in which": "an atom of Si moves 3.17 Å", "top, eV": 3.88}, {"from": "D", "to": "C", "in which": "an atom of Co moves 2.13 Å", "top, eV": 2.24}, {"from": "C", "to": "B", "in which": "an atom of Co moves 2.63 Å", "top, eV": 2.83}, {"from": "B", "to": "A", "in which": "an atom of Co moves 2.57 Å", "top, eV": 1.74}]}, "notes_on_the_results": {"doubts": ["The final run for another saddle fell 0.16 eV into another electronic or magnetic state, and the atoms weren't relaxed again.", "A host atom's hop limits the path, and atoms can take wrong sites well under its top. Cycles with two host atoms on wrong sites weren't tried, so the barrier is an upper bound.", "The host's atoms are arranged otherwise in the lowest pair than round the lone vacancy. The other methods take r²SCAN's choice for each, which may itself make their binding energies differ."]}, "run_times": ["r²SCAN relaxation of the perfect supercell, in our DFT code (192 atoms): 121 s on 16 vCPUs (AMD EPYC).", "r²SCAN single points at the full cutoff, on the fine mesh with a search for lower electronic states, and on the coarse mesh, in our DFT code, 2 runs (191 to 192 atoms): 898 to 1,051 s each on 32 vCPUs (AMD EPYC).", "single points in PBEsol, RPBE, optB86b-vdW, in our DFT code, 2 runs (191 to 192 atoms): 211 to 218 s each on 8 vCPUs (AMD EPYC).", "relaxations of a reference crystal or molecule in each functional, in our DFT code, 8 runs (2 to 8 atoms): 6 to 32 s each on 8 vCPUs (AMD EPYC).", "a search for forms and paths with the learned potential PET-OMat-S 1.0, which only proposes structures (191 atoms): 3,791 s on 8 vCPUs (AMD EPYC).", "a stretch of the search for the lowest path, which is many r²SCAN relaxations and elastic bands, in our DFT code (191 atoms): 497 s on one H100.", "r²SCAN single points at the full cutoff, on the fine mesh with a search for lower electronic states, and on the coarse mesh, in our DFT code, 6 runs (191 to 192 atoms): 67 to 105 s each on one H100.", "single points in PBEsol, RPBE, optB86b-vdW, in our DFT code, 2 runs (191 to 192 atoms): 16 to 135 s each on one H100.", "a search for single sites' forms with the learned potential PET-OMat-S 1.0, which only proposes structures, 2 runs (191 to 192 atoms): 129 to 312 s each on 4 vCPUs (AMD EPYC, Intel Xeon).", "r²SCAN relaxations of one site, in our DFT code, 2 runs (191 to 192 atoms): 213 to 276 s each on 8 vCPUs (AMD EPYC, Intel Xeon)."]}